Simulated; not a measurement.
{"formula": "Cs2PbV2O7", "space_group": "R-3m", "property": "band gap", "method": {"name": "HSE06, without phonons or spin–orbit coupling, but for the values that name the coupling", "program": "dft"}, "notes": ["HSE06's band edges were sought on its k-mesh, at points where the ground state's bands lie at or near their edges, and where its own levels pointed to a narrower gap. So a place that symmetry doesn't fix is usually taken from those bands, and is only rough.", "The change that spin–orbit coupling makes to the gap is from HSE06 made self-consistent with it.", "Coordinates of k are in the reciprocal axes of the conventional cell."], "structure": {"cell": {"a": 6.395, "c": 22.367}, "sites": [["Cs", "6c", 0, 0, 0.2544], ["Pb", "3a", 0, 0, 0], ["V", "6c", 0, 0, 0.4201], ["O", "3b", 0, 0, 0.5], ["O", "18h", 0.1439, 0.8561, 0.6046]], "relaxed_in": "r²SCAN", "starting_structure": "a calculated one from the Alexandria database"}, "values": {"band_gap_eV": 4.45, "gap_type": "indirect", "valence_top_at": "near k = (0.32, 0.34, 0.16)", "conduction_bottom_at": "zone-boundary point k = (0.5, 0, 0.5)", "least_direct_gap_eV": 4.5, "least_direct_gap_at": "near k = (0.4, 0.2, 0.5)", "band_gap_with_spin_orbit_eV": 4.3, "least_direct_gap_with_spin_orbit_eV": 4.34}, "ground_state": {"method": "r²SCAN", "program": "dft", "energy_above_hull_meV_per_atom": 27, "band_gap_eV": 3.48, "band_gap_with_spin_orbit_eV": 3.39, "magnetic_order": "none"}, "notes_on_the_results": {"on_the_method": {"known_error": "In our tests on 35 oxides of early transition metals to which it gave over 4 eV, HSE06's gap was always wider than the measured one, mostly an edge of absorption, by 1.0 eV on average."}}, "run_times": {"this_property": ["HSE06 single point with band energies, 2 runs (12 atoms): 7 s (16 k-points, bands at 3 k-points) and 27 s (25 k-points, bands at 5 k-points) on 16 vCPUs.", "HSE06+SOC single point with band energies (12 atoms, 16 k-points, bands at 3 k-points): 47 s on 16 vCPUs (AMD EPYC).", "Together these used 22 vCPU-minutes."]}}